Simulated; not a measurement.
{"formula": "Cu2MnHfS4", "space_group": "I-42m", "property": "lattice thermal conductivity", "of": {"temperature_K": 300}, "method": {"name": "the phonons' Boltzmann equation with three-phonon, four-phonon and isotope scattering but none by spins, and wave-like tunnelling between branches, on forces from r²SCAN", "program": "The DFT code, phono3py 4.13 and FourPhonon 1.3, with our own scripts for the force constants", "known_error": "In our test of r²SCAN near 300 K on 44 crystals that are bonded in three dimensions, it lay typically 13% above single crystals' measured values and 50% above polycrystals', and one in ten was off by a factor of 2. None of those was a metal or a magnet, or held hydrogen."}, "notes": ["The crystal is taken as perfectly ordered, and any mixing of its elements on one kind of site, as in a solid solution, would usually lower the conductivity, and greatly if their masses differ widely.", "The conductivity is a mean over directions, for the perfect lattice as it is at 0 K, whether or not that survives to this temperature.", "The force constants were fitted to the forces in 68 randomly displaced supercells, with Born charges found by perturbation theory with PBEsol+U, on the crystal as relaxed in that, with a U of 3.9 eV on Mn.", "The strongest bonds set the cubic forces' share, which says little of a loosely held atom.", "The carriers' medians are weighted by the heat that each mode carries, and that of the free path needn't be the product of the other two. These medians follow whichever modes still carry the heat, so more scattering can raise them.", "Branches are counted from the lowest at each wavevector.", "The phonons' mesh has 1,210 wavevectors, and a listed mode's share of the heat is that of all its equivalent wavevectors together. The modes nearest Γ also stand for the longer waves that the mesh misses, so their shares, and those of the lowest frequencies, depend on the mesh. The four-phonon rates are sampled at random, so the lifetime and share of a mode that is scattered mostly that way can be far off.", "Tunnelling between branches is in the conductivity, and is left out of the shares of the heat and of the medians.", "The heat capacity and the diffusivity too are the vibrations' alone.", "Wavevectors q are in the reciprocal axes of the conventional cell.", "The values leave out spin–orbit coupling.", "The remaining notes are on the crystal's structure and ground state.", "r²SCAN can choose the wrong magnetic order, or give one to a crystal that really has none."], "caution": "The crystal's structure or ground state is in some doubt; see the notes after the results.", "values": {"conductivity_W_per_m_K": 3.2, "conductivity_by_axis_W_per_m_K": {"a": 3.3, "b": 3.3, "c": 2.9}, "isotopically_pure_conductivity_W_per_m_K": 3.2, "conductivity_in_100_nm_grains_W_per_m_K": 1.9, "conductivity_by_axis_within_one_100_nm_grain_W_per_m_K": {"a": 2.0, "b": 2.0, "c": 1.6}, "frequency_below_which_heat_is_carried_in_100_nm_grains_cm-1": {"50%": 40, "90%": 76}, "percent_of_heat_by_the_lowest_three_branches_in_100_nm_grains": 76, "lattice_thermal_diffusivity_mm2_per_s": 1.7, "isochoric_heat_capacity_MJ_per_m3_K": 1.87, "heat_carriers": {"median_free_path_nm": 55, "median_speed_km_per_s": 1.8, "median_lifetime_ps": 27, "percent_of_heat_capacity_that_carries_half_the_heat": 0.75}, "frequency_below_which_heat_is_carried_cm-1": {"50%": 34, "90%": 64}, "percent_of_heat_by_frequency_cm-1": {"0 to 20": 18, "20 to 30": 26, "30 to 40": 23, "40 to 50": 15, "50 to 60": 6, "60 to 70": 5, "70 to 80": 2, "80 to 90": 1, "over 90": 5}, "percent_of_heat_by_branch": {"1": 29, "2": 36, "3": 20, "4": 3, "5": 2, "6": 2, "7 to 24": 7}, "modes_that_carry_the_most_heat": [{"branch": 3, "at": "q = (1/11, 0, 0)", "equivalent_wavevectors": 4, "frequency_cm-1": 24, "speed_km_per_s": 4.2, "lifetime_ps": 64, "percent_of_heat": 5.5}, {"branch": 2, "at": "q = (1/11, 0, 0)", "equivalent_wavevectors": 4, "frequency_cm-1": 13, "speed_km_per_s": 2.3, "lifetime_ps": 220, "percent_of_heat": 5.5}, {"branch": 1, "at": "q = (1/11, 0, 1/5)", "equivalent_wavevectors": 8, "frequency_cm-1": 14, "speed_km_per_s": 1.7, "lifetime_ps": 140, "percent_of_heat": 3.6}, {"branch": 3, "at": "q = (0, 0, 1/5)", "equivalent_wavevectors": 2, "frequency_cm-1": 27, "speed_km_per_s": 4.2, "lifetime_ps": 71, "percent_of_heat": 3.6}, {"branch": 3, "at": "q = (1/11, 1/11, 0)", "equivalent_wavevectors": 4, "frequency_cm-1": 36, "speed_km_per_s": 4.4, "lifetime_ps": 41, "percent_of_heat": 3.3}, {"branch": 3, "at": "q = (1/11, 0, 1/5)", "equivalent_wavevectors": 8, "frequency_cm-1": 36, "speed_km_per_s": 4.1, "lifetime_ps": 20, "percent_of_heat": 2.9}, {"branch": 2, "at": "q = (1/11, 0, 1/5)", "equivalent_wavevectors": 8, "frequency_cm-1": 20, "speed_km_per_s": 2.3, "lifetime_ps": 53, "percent_of_heat": 2.6}, {"branch": 2, "at": "q = (2/11, 1/11, 1/5)", "equivalent_wavevectors": 16, "frequency_cm-1": 26, "speed_km_per_s": 2.2, "lifetime_ps": 39, "percent_of_heat": 2.4}], "heat_capacity_weighted_anharmonic_linewidth_percent_of_frequency": 2.3, "cubic_forces_at_classical_thermal_displacements_percent_of_harmonic": 22, "four_phonon_percent_of_heat_carrying_phonons_scattering": 31, "tunnelling_percent_of_conductivity": 4}, "structure": {"cell": {"a": 5.499, "c": 10.683}, "sites": [["Cu", "4d", 0, 0.5, 0.25], ["Mn", "2a", 0, 0, 0], ["Hf", "2b", 0, 0, 0.5], ["S", "8i", 0.2499, 0.2499, 0.1326]], "relaxed_in": "r²SCAN", "starting_structure": "a calculated one from the Alexandria database"}, "ground_state": {"method": "r²SCAN", "program": "dft", "energy_above_hull_meV_per_atom": 62, "magnetic_order": "antiferromagnetic"}, "notes_on_the_results": {"notes": ["The forces are those of the antiferromagnetic state that was calculated, at 0 K. Its spins then have less symmetry than the crystal, so the fit averages the force constants over their domains, and misses the harmonic forces by 0.6%. Heat that the spins carry is left out, and so is their scattering of phonons. That scattering would lower the lattice's part, above all where the spins are disordered. In our test at 300 K, MnF₂, MnO and MnTe, and NiO and Fe₂O₃ with a U, came out at 0.7 to 1.4 times their measured conductivities, but Cr₂O₃ at 3.4 times.", "The conductivity would be 60% higher without four-phonon scattering, and unchanged in the relaxation-time approximation.", "Our own correction for the longest sound waves, which phono3py's mesh samples poorly, gives 14% of the conductivity.", "The grains' walls are taken to scatter every phonon. The conductivity in grains includes 0.11 W/(m K) of tunnelling, which was calculated again with the walls' scattering added to the modes' widths. The values by axis within one grain include tunnelling.", "Tunnelling isn't calculated again for the mean values without four-phonon scattering and with one isotope of each element, but is held at 0.11 W/(m K).", "By the fitted force constants, the lowest optical mode at Γ is 55 cm⁻¹, moving the atoms mostly along c, with 89% of its kinetic energy on Cu and 11% on S; and the lowest mode of the waves that double the cell, at q = (1/2, 1/2, 0), is 46 cm⁻¹, with 38% of its kinetic energy on Cu, 28% on Mn, 24% on S and 10% on Hf. A mode can be low because its atoms are heavy, so these shares needn't show which atom is held most loosely.", "A separate calculation of its harmonic spectrum, by frozen waves, found no imaginary mode at its own wavevectors.", "The remaining notes are on the crystal's structure and ground state.", "Without a U, the gap in r²SCAN of a compound with moments on an open d shell can be several times too narrow."]}, "run_times": {"this_property": ["Drawing of randomly displaced supercells: 2 s on 4 vCPUs (AMD EPYC).", "r²SCAN single point, 72 runs (spin-polarised): from 15 s (48 atoms, 2×2×2 k-mesh) to 3.0 min (80 atoms, 2×2×2 k-mesh) on 16 vCPUs, summing to 65 min.", "PBEsol+U single point, 2 runs (16 atoms, spin-polarised): 12 s (36 k-points) and 26 s (128 k-points) on 4 vCPUs (AMD EPYC).", "PBEsol+U relaxation (16 atoms, 36 k-points, spin-polarised, 6 steps): 12 s on 16 vCPUs (AMD EPYC).", "PBEsol+U single point with band energies (16 atoms, 128 k-points, bands at 53 k-points, spin-polarised): 27 s on 16 vCPUs (Intel Xeon).", "PBEsol+U single point with band energies (16 atoms, 128 k-points, bands at 8 k-points, spin-polarised): 93 s on 4 vCPUs (Intel Xeon).", "PBEsol+U DFPT permittivity and Born charges with their ground state (16 atoms, 72 k-points, further k-points of its own for the field's response, spin-polarised): 54 s on 16 vCPUs (AMD EPYC).", "phono3py and FourPhonon, phonon Boltzmann transport with three-phonon scattering and randomly sampled four-phonon processes, after a fit of force constants to given forces (8 atoms, 1,210 three-phonon q-points): 3.0 min on 16 vCPUs (AMD EPYC).", "Together these used 19 vCPU-hours."]}}